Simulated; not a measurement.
{"formula": "Ca2MgBiN", "space_group": "P4/mmm", "property": "orbital make-up of the electronic states", "method": {"name": "r²SCAN, with Löwdin's projections of the states", "program": "our DFT code", "known_error": "In our tests on 61 crystals, our DFT code and VASP agreed within 0.05 eV on a centre and 1 point on a share nine times in ten, but another choice of orbitals often changes a share by 10 to 60% of itself, and typically moves a centre by 0.1 eV, or by 0.3 for an early metal's d and 0.7 for a metal's p."}, "notes": ["Our DFT code projects the states on free atoms' orbitals, made orthogonal by Löwdin's method, and our own script averages over energy, so counts and shares are approximate.", "A shell's centre is the mean energy of the middle 80% of its filled states, over all its element's atoms, and its marks are the means around their 10% and 90% points. Its count includes its share of the bonds, so a formally empty shell has one too.", "What a shell has below the lowest energy that is counted, as in the 2s bands of N, O and F, is left out, so its count can be short.", "Energies are from the Fermi level, and states are counted down to −12 eV, or −17 for Bi 6s. A shell may have gaps between its marks, so its centre is a mean and needn't be a level. Weight in a distant band can pull a mark far out, and the centre too.", "Densities of states are of both spins, and are converged to about 5%, except beside narrow peaks and in dips. Those at the Fermi level are averaged over about 0.1 eV, so beside a steep edge they take in its tail.", "The rest of the states lies in shells that aren't named, such as most elements' outer s, or in no orbital, as between the atoms. Most metals' empty p shells aren't projected on, so their neighbours' counts and shares take in part of that weight.", "The empty d shell of Ca is projected on for the shares, and not for the counts.", "The d shell of Ca is wide enough to take in part of the neighbours' states, so its weight at the Fermi level can be too high.", "These states are calculated without spin–orbit coupling, which would split Bi 6p."], "caution": "The crystal's structure or ground state is in some doubt; see the notes after the results.", "structure": {"cell": {"a": 4.936, "c": 4.358}, "sites": [["Ca", "2e", 0, 0.5, 0.5], ["Mg", "1a", 0, 0, 0], ["Bi", "1c", 0.5, 0.5, 0], ["N", "1b", 0, 0, 0.5]], "relaxed_in": "r²SCAN", "starting_structure": "a calculated one from the Alexandria database"}, "values": {"filled_shells": {"Bi 6s": {"electrons_per_atom": 1.8, "centre_eV": -10.78, "lower_mark_eV": -11.0, "upper_mark_eV": -9.9}, "Bi 6p": {"electrons_per_atom": 4.9, "centre_eV": -2.2, "lower_mark_eV": -3.8, "upper_mark_eV": -1.0}, "N 2p": {"electrons_per_atom": 4.9, "centre_eV": -2.42, "lower_mark_eV": -4.0, "upper_mark_eV": -1.4}}, "states_at_the_fermi_level_per_eV_per_atom": 0.013, "mean_states_per_eV_per_atom_in_ranges_from_the_fermi_level": {"−1.5 to 0 eV": 0.29, "−0.3 to 0 eV": 0.018, "0 to 0.3 eV": 0.012, "0 to 1.5 eV": 0.09}, "shares_at_the_fermi_level_percent": {"Bi 6p": 58, "Ca 3d": 18, "N 2p": 10, "Bi 6s": 2, "the rest": 13}, "states_at_the_fermi_level_per_eV_per_atom_of_its_element": {"Ca 3d": 0.006, "Bi 6s": 0.002, "Bi 6p": 0.039, "N 2p": 0.006}}, "ground_state": {"method": "r²SCAN", "program": "our DFT code", "energy_above_hull_meV_per_atom": 43, "magnetic_order": "none"}, "notes_on_the_results": {"notes": ["Within 1.5 eV of the Fermi level the density of states, per eV and atom and averaged over about 0.1 eV, is highest (0.92) at −1.45 eV. Within 1.5 eV of the Fermi level it is lowest (0.008) at +0.05 eV.", "The remaining notes are on the crystal's structure and ground state.", "The ground state's bands, in r²SCAN, touch or overlap only slightly, and that functional can close a real gap."]}, "run_times": {"this_property": ["Our DFT code, r²SCAN single point with density of states, 2 runs (5 atoms, 252 k-points, 2,535-point k-mesh for the density of states): 12 to 19 s each on 4 vCPUs (AMD EPYC).", "Of these, the runs added for the analysis of the shells (methods run: r²SCAN) used 76 vCPU-seconds.", "Of these, the runs added for the analysis of the Fermi level (methods run: r²SCAN) used 48 vCPU-seconds.", "A calculation may also rest on runs that weren't added for it."]}}